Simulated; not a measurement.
{"film": "amorphous In–Ga–Zn oxide (In:Ga:Zn = 5:1:6)", "defect": "one H in an oxygen vacancy", "method": "Plane-wave PAW DFT in VASP 6.6.1, with the potentials In_d, Ga_d_GW, Zn, O and H, at 450 eV, in a periodic amorphous cell of about 72 metal atoms, made self-consistent at the one k-point (¼, ¼, ¼). Each run begins with a rough one in PBEsol, which in a charged cell gives a BRMIX warning, as it starts from neutral atoms. Every run is a single point at a structure that r²SCAN relaxed in our DFT code, in a cell that a learned potential had quenched. A defect's structure is a minimum from a search about one site. It needn't be the lowest there, nor its charge the stable one. The cell has one defect for about 100 O, and a uniform background cancels any charge. Its O are matched to the perfect film's by the least movement, which also names any vacant site, and a distance from the defect is from the nearest of that site and its H. r²SCAN and LAK are meta-GGAs, and HSE06 is a screened hybrid. A shift is a core electron's binding energy, as XPS sees it, less its element's mean in the perfect cell. An initial-state shift has no hole, and is that of the depth of r²SCAN's 1s level, for the metals too. A shift with the hole comes from the cost in total energy of taking an electron from one atom's O 1s, In 3d, Ga 2p or Zn 2p shell and out of the cell, while the valence electrons relax, without spin, and the atoms and the other core electrons are held. That cost less the 1s level's depth is set against its mean over eight O, or two atoms of that metal, drawn at random from the perfect cell, and the difference is added to the initial-state shift. A defect's cell is aligned with the perfect one on the levels of the half of the atoms that lie furthest from the defect. The atoms described are any hydroxyl's O, the nearest metal to any H on metal and, where electrons are trapped, the nearby metal or pair of metals whose spheres gain most s electrons in r²SCAN. Beside an H, those must also match the metals that hold the electrons in our DFT code. If that leaves no O or no metal, the most changed one is added, which is that within 4 Å whose 1s level the defect moves most, up or down. In, Ga and Zn count as bonded to O within 2.65, 2.35 and 2.5 Å, and to H within 2.45, 2.2 and 2.25, and H to O within 1.3.", "film's_making": "The film is modelled by 7 cubic, periodic and stoichiometric cells of 162 atoms, with no surface and no hydrogen of their own. A learned potential cooled each from a melt, at 10 K/ps from 1,900 to 700 K, at no pressure. 1 more of this film's cells was dropped for beginning to crystallise. r²SCAN relaxed the cells to zero pressure, though a cube keeps a shear stress of about 1 GPa, and aged them: it put a vacancy (neutral, and +2) or a proton at each O, or a hydride beside each metal atom, relaxed, undid that and relaxed again, and kept any form that was over 0.04 eV lower with no O–O or metal–metal bond. A wider search can still find lower ones. A sputtered or ALD film isn't made so, and its structure may differ.", "known_errors": "An initial-state shift can have the wrong sign beside a defect: in our first 450 or so defects, r²SCAN's hole added 0.4 to 1.0 eV at a hydroxyl, and took 0.3 to 1.0 eV from a metal with trapped electrons, 0.2 ± 0.1 from a hydride's metal and 0.1 ± 0.2 from an O beside a vacancy. Beside a charged defect that was alone, with no free carriers, the shifts would be roughly 0.2 eV higher for each positive charge and lower for each negative one, which can be 100% of them, and that isn't added. The few drawn atoms leave the zero of the shifts with a hole unsure by about 0.04 eV, or 8% of a shift of 0.5 eV. In five defects' cells, a cutoff of 600 eV or four k-points moved r²SCAN's shifts by at most 0.01 eV, or 2% of their mean size. Between gases, such shifts were within about 5% of those of PySCF with all electrons, though each metal had only two or three gases. No larger cell was tried, and no second code has repeated a film.", "lab_check": "Against hydroxyls' measured O 1s shifts in eight crystalline hydroxides and oxyhydroxides, r²SCAN's were 14% (0.16 eV) off on average, mostly too small, which passes our bar of 25%. LAK's and HSE06's were 12% off. In amorphous InGaZnO₄, ZnGa₂O₄ and ZnAl₂O₄, seven separations of O 1s from a metal's line, less the same in that metal's own oxide, were 92% (0.23 eV) off in r²SCAN, which misses that bar, though the sources themselves scatter by 0.1 to 0.3 eV. The shifts of metal–metal bonds in GaSe and InSe had the right sign and were 33% too small, but are too few for a test. No shift at a vacancy or a hydride was checked.", "series": "XPS shifts: single H atoms in oxygen vacancies in amorphous In–Ga–Zn oxide (In:Ga:Zn = 5:1:6)", "cell": {"name": "cell 2, site 109, from a later search", "atoms_with_no_defect": "In30 Ga6 Zn36 O90", "side_Å": 12.76, "film's_density_g/cm³": 6.14}, "charge": "−1", "hydrogen_is": "H on metal", "metals_about_the_vacant_site_in_the_perfect_film": "InGaZn2", "atoms_within_4_Å_of_the_defect_or_described_below,_by_their_numbers_in_this_cell,_xyz_in_Å": "the vacant site: 0.99 1.11 0.70; H 161: 0.00 0.00 0.00; Ga 31: 0.36 2.49 0.89; Zn 42: -0.54 0.67 -1.42; Zn 46: 0.42 -1.62 0.34; Zn 68: 1.21 0.58 2.52; In 29: 2.95 1.56 0.70; O 109: -0.40 2.56 -0.88; O 74: 0.44 -1.19 2.26; O 89: -0.26 -2.25 -1.35; O 139: -0.99 2.45 2.11; O 115: 3.12 -0.10 2.24; O 141: 0.91 0.30 -2.74; O 128: -2.51 0.03 -1.49; O 116: 2.69 2.59 -1.20; Zn 48: -2.18 -1.81 -1.07; O 151: 0.94 4.26 0.76; O 120: 3.73 0.06 -0.69; O 90: -2.57 -1.96 0.88; O 138: 2.12 -2.57 0.61; O 130: 3.02 3.28 2.36; Zn 52: 1.21 3.90 -1.38; O 110: 1.35 1.52 4.24; Zn 36: 2.85 1.01 -2.41; Zn 49: -3.76 0.39 -0.02; In 1: 0.50 -1.73 -3.32; Zn 54: 3.16 -1.90 -0.85; Zn 66: 2.57 -2.04 2.50", "about_this_form": ["A wider search in r²SCAN has since found a lower form at this site and charge.", "In r²SCAN this form's highest filled level lies over the conduction edge or within 0.3 eV of it, so in a larger cell the band may take its electrons.", "Its H is bonded as at charge +1, and metals nearby trap the two further electrons. Except in Ga-rich films with no In, such forms nearly always lie over their site's form at +1 in HSE06, even with the Fermi level at the conduction edge."], "atoms": [{"line": "O 1s of atom 128", "is": "the most changed O within 4 Å", "neighbours_(and_how_many_O_each_metal_has)": "Zn at 1.92 Å (4 O), Zn at 1.96 Å (4 O), Zn at 2.08 Å (3 O), In at 2.16 Å (6 O)", "from_the_defect_Å": 2.92, "in_the_perfect_film": "Zn at 1.91 Å (4 O), Zn at 1.95 Å (4 O), In at 2.13 Å (6 O), Zn at 2.29 Å (5 O)", "moved_from_there_Å": 0.33, "initial-state_shift_in_r²SCAN_eV": 0.34, "of_which_the_change_from_the_perfect_film_eV": 0.63, "shift_with_the_hole_eV": {"r²SCAN": 0.37, "LAK": 0.33, "HSE06": 0.36}}, {"line": "Zn 2p of atom 42", "is": "the nearest metal to an H on metal", "neighbours": "O at 1.97, 2.00 and 2.08 Å; H at 1.66 Å; nearest metal Zn at 3.00 Å", "from_the_defect_Å": 1.66, "in_the_perfect_film": "O at 1.94, 1.95, 1.99 and 2.12 Å; nearest metal Ga at 2.79 Å", "moved_from_there_Å": 0.69, "initial-state_shift_in_r²SCAN_eV": 0.34, "of_which_the_change_from_the_perfect_film_eV": 0.3, "shift_with_the_hole_eV": {"r²SCAN": 0.1, "LAK": 0.08, "HSE06": 0.06}}, {"line": "In 3d of atom 29", "is": "a metal with a share of the trapped electrons", "neighbours": "O at 2.17, 2.19, 2.20, 2.27 and 2.38 Å; nearest metal Zn at 2.71 Å", "from_the_defect_Å": 2.01, "in_the_perfect_film": "O at 2.11, 2.15, 2.16, 2.17, 2.25 and 2.29 Å; nearest metal Zn at 2.95 Å", "moved_from_there_Å": 0.12, "s_electrons_gained_in_r²SCAN": 0.08, "initial-state_shift_in_r²SCAN_eV": 0.31, "of_which_the_change_from_the_perfect_film_eV": 0.39, "shift_with_the_hole_eV": {"r²SCAN": -0.14, "LAK": -0.15, "HSE06": -0.19}}, {"line": "Zn 2p of atom 68", "is": "a metal with a share of the trapped electrons", "neighbours": "O at 1.95, 1.96 and 2.05 Å; nearest metal Ga at 2.65 Å", "from_the_defect_Å": 1.91, "in_the_perfect_film": "O at 1.97, 1.97, 1.98 and 2.05 Å; nearest metal Zn at 2.85 Å", "moved_from_there_Å": 0.26, "s_electrons_gained_in_r²SCAN": 0.04, "initial-state_shift_in_r²SCAN_eV": 0.85, "of_which_the_change_from_the_perfect_film_eV": 0.52, "shift_with_the_hole_eV": {"r²SCAN": 0.29, "LAK": 0.25, "HSE06": 0.25}}], "other_atoms_within_4_Å": {"columns": "the atom (and its neighbours), its distance from the defect in Å, its initial-state shift in r²SCAN, and the change in that from the perfect film, in eV", "rows": ["Ga 31 (3 O, was 4 O) 1.53 0.14 0.31", "Zn 46 (3 O and 1 H, was 4 O) 1.71 0.18 0.19", "O 109 (GaZn3, was GaZn2) 2.56 0.12 0.33", "O 74 (InZn3) 2.59 -0.17 -0.14", "O 89 (InGaZn2, was InZn3) 2.64 -0.60 -0.58", "O 139 (InGaZn) 2.78 -0.19 -0.03", "O 115 (InGaZn2) 2.89 0.14 -0.01", "O 141 (In2Zn2) 2.91 0.10 0.14", "O 116 (InZn3) 2.95 -0.02 -0.01", "Zn 48 (4 O) 3.03 -0.28 0.12", "O 151 (InGaZn2) 3.16 -0.33 -0.34", "O 120 (InGaZn2) 3.24 0.12 0.04", "O 90 (In2Zn) 3.35 -0.37 -0.04", "O 138 (Zn4) 3.39 -0.28 0.06", "O 130 (In3Zn) 3.39 -0.20 -0.32", "Zn 52 (5 O, was 4 O) 3.49 -0.30 -0.30", "O 110 (InZn3) 3.58 0.28 -0.15", "Zn 36 (5 O) 3.63 0.11 0.16", "Zn 49 (4 O) 3.78 0.47 0.23", "In 1 (6 O) 3.78 -0.43 -0.09", "Zn 54 (4 O) 3.79 -0.17 0.07", "Zn 66 (5 O) 3.95 0.25 -0.05"]}, "initial-state_shifts_in_r²SCAN_of_the_cell's_89_O": {"mean_change_from_the_perfect_film_of_the_14_within_4_Å_eV": -0.03, "greatest_eV": {"here": 0.68, "at_the_same_sites_in_the_perfect_film": 0.75}, "number_over_+0.8_eV": {"here": 0, "at_the_same_sites_in_the_perfect_film": 0}}, "rough_addition_to_the_shifts_beside_the_defect_if_it_were_alone,_with_no_background_or_free_carriers,_as_a_point_charge_in_the_film's_calculated_static_permittivity_eV": -0.19, "mean_seconds_for_one_hole_on_16_vCPUs,_with_the_last_two_starting_from_r²SCAN's_orbitals": {"the start in PBEsol": 355, "r²SCAN": 474, "LAK": 594, "HSE06": 2832}, "run_times": ["r²SCAN ground state, with core levels and field gradients, in VASP, 2 runs (162 atoms): 507 to 599 s each on 16 vCPUs (AMD EPYC).", "single points with a core hole in r²SCAN, then LAK, then HSE06, in VASP, 4 runs (162 atoms): 3,952 to 4,962 s each on 16 vCPUs (AMD EPYC).", "LAK ground state, with core levels and field gradients, in VASP (162 atoms): 487 s on 16 vCPUs (Intel Xeon).", "HSE06 ground state, with core levels and field gradients, in VASP (162 atoms): 2,575 s on 16 vCPUs (AMD EPYC)."]}